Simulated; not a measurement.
{"formula": "Ti2Ge3Si", "space_group": "Pmma", "property": "lattice thermal conductivity", "of": {"temperature_K": 600}, "method": {"name": "the phonons' Boltzmann equation with three-phonon, four-phonon and isotope scattering but none by electrons, and wave-like tunnelling between branches, on forces from r²SCAN", "program": "The DFT code, phono3py 4.13 and FourPhonon 1.3, with our own scripts for the force constants", "known_error": "In our test on six metals, against the lattice's part in published calculations that have the electrons' scattering, three came within 15% and three were about 2 to 4 times too high, and four carbides and nitrides that we checked for their high values were 4 to 9 times too high."}, "notes": ["The conductivity is the ordered model's. Scattering by disorder is left out, so the disordered alloy's may be several times lower, above all where it mixes unlike masses.", "The conductivity is a mean over directions, for the perfect lattice as it is at 0 K, whether or not that survives to this temperature.", "The force constants were fitted to the forces in 118 randomly displaced supercells, without the long-range forces of Born charges, which need a gap.", "In r²SCAN the crystal has no gap, or one of under 0.1 eV. Heat that electrons carry, which is most of a good metal's, is left out, and so is their scattering of phonons. In our test, InAs, InSb and black phosphorus, whose calculated gaps are under 0.1 eV, came within 13% of their measured conductivities. Cu, TiC and θ-TaN came within 15% of the lattice's part in published calculations that have that scattering, but W was 4 times as high. Al was about 2 to 3.5 times as high as published even without it. TiN, HfN, TaC and NbC, which were checked for their high values, were 4 to 9 times as high as published lattice parts.", "The strongest bonds set the cubic forces' share, which says little of a loosely held atom.", "The carriers' medians are weighted by the heat that each mode carries, and that of the free path needn't be the product of the other two. These medians follow whichever modes still carry the heat, so more scattering can raise them.", "The carriers' speed along a direction is only its part that way, and the figures that name no direction are of the mean.", "Branches are counted from the lowest at each wavevector.", "The phonons' mesh has 675 wavevectors, and a listed mode's share of the heat is that of all its equivalent wavevectors together. The modes nearest Γ also stand for the longer waves that the mesh misses, so their shares, and those of the lowest frequencies, depend on the mesh.", "Tunnelling between branches is in the conductivity, and is left out of the shares of the heat and of the medians. Tunnelling isn't calculated again for any figure in grains, with one isotope or without four-phonon scattering.", "The grains' walls are taken to scatter every phonon.", "The heat capacity and the diffusivity too are the vibrations' alone.", "The supercells' electrons are smeared by 0.2 eV, which weakens any anomaly that comes from the Fermi surface.", "Wavevectors q are in the reciprocal axes of the conventional cell."], "values": {"conductivity_W_per_m_K": 6.4, "conductivity_by_axis_W_per_m_K": {"a": 8.0, "b": 7.5, "c": 3.7}, "isotopically_pure_conductivity_W_per_m_K": 6.6, "conductivity_in_100_nm_grains_W_per_m_K": 4.8, "lattice_thermal_diffusivity_mm2_per_s": 2.5, "isochoric_heat_capacity_MJ_per_m3_K": 2.59, "heat_carriers": {"median_free_path_nm": 19, "median_speed_km_per_s": 3.2, "median_lifetime_ps": 5.3, "percent_of_heat_capacity_that_carries_half_the_heat": 1.6}, "heat_carriers_along_the_best_direction": {"median_speed_km_per_s": 2.4, "median_lifetime_ps": 4.0, "percent_of_heat_capacity_that_carries_half_the_heat": 1.5}, "heat_carriers_along_the_worst_direction": {"median_speed_km_per_s": 2.7, "median_lifetime_ps": 11, "percent_of_heat_capacity_that_carries_half_the_heat": 0.24}, "frequency_below_which_heat_is_carried_cm-1": {"50%": 89, "90%": 195}, "percent_of_heat_by_frequency_cm-1": {"0 to 50": 23, "50 to 75": 17, "75 to 100": 16, "100 to 125": 12, "125 to 150": 10, "150 to 175": 8, "175 to 200": 4, "200 to 225": 4, "225 to 250": 2, "over 250": 4}, "percent_of_heat_by_branch": {"1": 14, "2": 11, "3": 21, "4": 7, "5": 11, "6": 5, "7 to 36": 31}, "modes_that_carry_the_most_heat": [{"branch": 3, "at": "q = (0, 1/15, 0)", "equivalent_wavevectors": 2, "frequency_cm-1": 39, "speed_km_per_s": 6.2, "lifetime_ps": 60, "percent_of_heat": 4.0}, {"branch": 3, "at": "q = (0, 0, 1/3)", "equivalent_wavevectors": 2, "frequency_cm-1": 40, "speed_km_per_s": 5.1, "lifetime_ps": 44, "percent_of_heat": 2.9}, {"branch": 3, "at": "q = (1/15, 0, 0)", "equivalent_wavevectors": 2, "frequency_cm-1": 40, "speed_km_per_s": 6.5, "lifetime_ps": 39, "percent_of_heat": 2.9}, {"branch": 1, "at": "q = (1/15, 1/15, 0)", "equivalent_wavevectors": 4, "frequency_cm-1": 31, "speed_km_per_s": 3.5, "lifetime_ps": 59, "percent_of_heat": 2.3}, {"branch": 5, "at": "q = (1/15, 0, 1/3)", "equivalent_wavevectors": 4, "frequency_cm-1": 59, "speed_km_per_s": 5.8, "lifetime_ps": 13, "percent_of_heat": 1.7}, {"branch": 5, "at": "q = (1/15, 1/15, 1/3)", "equivalent_wavevectors": 8, "frequency_cm-1": 72, "speed_km_per_s": 6.0, "lifetime_ps": 7.3, "percent_of_heat": 1.7}, {"branch": 1, "at": "q = (0, 1/15, 1/3)", "equivalent_wavevectors": 4, "frequency_cm-1": 33, "speed_km_per_s": 3.2, "lifetime_ps": 37, "percent_of_heat": 1.4}, {"branch": 3, "at": "q = (1/15, 1/15, 0)", "equivalent_wavevectors": 4, "frequency_cm-1": 59, "speed_km_per_s": 6.6, "lifetime_ps": 10, "percent_of_heat": 1.4}], "heat_capacity_weighted_anharmonic_linewidth_percent_of_frequency": 1.5, "cubic_forces_at_classical_thermal_displacements_percent_of_harmonic": 22, "four_phonon_percent_of_heat_carrying_phonons_scattering": 8, "tunnelling_percent_of_conductivity": 4}, "structure": {"cell": {"a": 3.639, "b": 3.61, "c": 14.252}, "sites": [["Ti", "2e", 0.25, 0, 0.1079], ["Ti", "2f", 0.25, 0.5, 0.6076], ["Ge", "2e", 0.25, 0, 0.4379], ["Ge", "2e", 0.25, 0, 0.7497], ["Ge", "2f", 0.25, 0.5, 0.9379], ["Si", "2f", 0.25, 0.5, 0.2499]], "relaxed_in": "r²SCAN", "starting_structure": "an ordered model of a disordered alloy, made by putting other elements into a structure from the Materials Project or the Crystallography Open Database and relaxing it with the learned potential PET-OMat"}, "ground_state": {"method": "r²SCAN", "program": "dft", "energy_above_hull_meV_per_atom": 54, "magnetic_order": "none"}, "notes_on_the_results": {"notes": ["The conductivity would be 10% higher without four-phonon scattering, and 1% lower in the relaxation-time approximation.", "Our own correction for the longest sound waves, which phono3py's mesh samples poorly, gives 10% of the conductivity.", "A separate calculation of its harmonic spectrum, by frozen waves, found no imaginary mode at its own wavevectors."]}, "run_times": {"this_property": ["Drawing of randomly displaced supercells: 1 s on 4 vCPUs (Intel Xeon).", "r²SCAN single point, 122 runs: from 16 s (36 atoms, 30 k-points) to 84 s (60 atoms, 60 k-points) on 16 vCPUs (AMD EPYC), summing to 69 min.", "phono3py and FourPhonon, phonon Boltzmann transport with three-phonon scattering and randomly sampled four-phonon processes, after a fit of force constants to given forces (12 atoms, 675 three-phonon q-points): 3.8 min on 16 vCPUs (Intel Xeon).", "Together these used 19 vCPU-hours."]}}